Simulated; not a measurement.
{"formula": "Ag3CuF8", "space_group": "C222", "property": "relaxed structure and formation energy", "method": {"name": "r²SCAN", "program": "dft", "known_error": "On oxides and halides in our tests, it missed measured formation enthalpies by 0.07 eV per atom and volumes by 1% on average. Its competing phases and elements may have used any of our builds. Put on one zero, their energies agreed within 0.13 meV per atom in nine of ten, but about one magnetic run in fifty ended in another state."}, "notes": ["The hull is built from a list of measured and predicted phases of these elements, in the same method. Most of those were relaxed by a learned potential and then loosely by DFT, which in a few left the potential's cell as it was.", "In our tests the cohesive energies of 22 transition metals missed by 0.4 eV per atom on average, and a compound carries its elements' errors in proportion.", "A label such as Ag1 counts that element's sites, in the structure's order.", "The formation energy is relative to fcc Ag, fcc Cu and F₂ molecules.", "Without a U, r²SCAN can turn an insulating oxide or halide with moments into a metal.", "r²SCAN can give a metal moments that are too large, or that the real one lacks, and can choose the wrong order."], "caution": "Some of these results are doubtful; see the notes after them.", "values": {"formation_energy_eV_per_atom": -1.377, "energy_above_hull_meV_per_atom": 90, "cohesive_energy_eV_per_atom": 3.0, "band_gap_eV": 0.0, "states_at_fermi_level_per_eV_per_atom": 0.2, "unenhanced_sommerfeld_coefficient_mJ_per_K2_per_mol_of_atoms": 0.47, "density_g_per_cm3": 4.71, "volume_Å3_per_atom": 15.83, "magnetic_order": "antiferromagnetic", "kind_of_order_is_decided_in_this_method": true, "net_moment_μB_per_formula_unit": 0.0, "dimensions_of_bonding": 3, "is_polar": false, "nearest_neighbours_Å": {"Cu–F": 1.9, "Ag–F": 2.1}, "neighbours": {"Ag1": "6 F (4 at 2.11 and 2 at 2.49 Å) [AgF₆ octahedron, uneven bonds, angles 76 to 104°]", "Ag2": "6 F (2 at 2.10, 2 at 2.15 and 2 at 2.72 Å)", "Cu": "6 F (4 at 1.90 and 2 at 2.13 Å) [CuF₆ octahedron, uneven bonds, angles 87 to 94°]", "F1": "3 Ag (2 at 2.10 and 1 at 2.49 Å, the nearest two 162° apart)", "F2": "1 Cu at 2.13 Å and 2 Ag at 2.15 Å", "F3": "1 Cu at 1.90 Å and 2 Ag at 2.11 and 2.72 Å"}, "shortest_distances_of_other_pairs_Å": {"Ag–Cu": 3.04, "Ag–Ag": 3.5}, "lowest_mixture_of_other_formulas": [{"formula": "AgF2", "space_group": "Pbca", "share_of_atoms": 0.75, "formation_energy_eV_per_atom": -1.328, "structure_is_from": "the Materials Project"}, {"formula": "CuF2", "space_group": "P2_1/c", "share_of_atoms": 0.25, "formation_energy_eV_per_atom": -1.833, "structure_is_from": "the Materials Project"}], "energy_above_that_mixture_meV_per_atom": 78}, "structure": {"cell": {"a": 5.535, "b": 11.274, "c": 6.088}, "sites": [["Ag", "2a", 0, 0, 0], ["Ag", "4k", 0.25, 0.25, 0.7459], ["Cu", "2d", 0, 0, 0.5], ["F", "4g", 0, 0.2208, 0], ["F", "4h", 0, 0.1889, 0.5], ["F", "8l", 0.235, 0.0093, 0.7276]], "relaxed_in": "r²SCAN", "before_relaxation": {"source": "a calculated one from the Alexandria database", "space_group": "C222", "cell": {"a": 5.368, "b": 11.777, "c": 6.444}, "sites": [["Ag", "2a", 0, 0, 0], ["Ag", "4k", 0.25, 0.25, 0.7473], ["Cu", "2d", 0, 0, 0.5], ["F", "4g", 0, 0.1955, 0], ["F", "4h", 0, 0.2093, 0.5], ["F", "8l", 0.2333, 0.0081, 0.703]]}}, "notes_on_the_results": {"notes": ["DFT reaches this structure both by itself and after a learned potential has taken the relaxation's first steps. No distortion of lower symmetry was looked for, except any that an order of spins or orbitals brings, so the crystal may be unstable against one.", "The states at the Fermi level are averaged over about 0.1 eV. Its bands overlap so little that this average may be what gives it most of them, so they and the Sommerfeld coefficient are only rough.", "Through its 6 F, Ag1 shares edges with 4 Ag and 2 Cu. Through its 6 F, Ag2 shares edges with 2 Ag and 2 Cu, and corners with 4 Ag (Ag–F–Ag 143 to 162°). Through its 6 F, Cu shares edges with 6 Ag.", "The crystal lies 90 meV per atom above another structure of this formula, one built by analogy with a form of CeAg₃F₈, in space group R-3m. That structure has a formation energy of −1.467 eV per atom and 12.6 Å³ per atom, and is listed with 12 atoms in its primitive cell. On its own mesh of k-points, that structure's gap is 0.1 eV in r²SCAN (a full calculation may find another magnetic order, and a gap that differs by about 1 eV).", "In its magnetic order, a distortion strains the crystal by up to 0.8% and shifts atoms by up to 0.03 Å, which is averaged out in the structure that is given.", "Any gap is under 0.05 eV, as the valence and conduction bands touch or nearly do. They are at most 0.01 eV apart."]}, "run_times": {"relaxation_and_ground_state": ["The learned potential PET-MAD, first guess at the structure, which DFT may not use (12 atoms): 13 s on 4 vCPUs (AMD EPYC).", "r²SCAN single point, 13 runs (12 atoms): from 15 s (144 k-points, light settings) to 84 s (144 k-points, spin-polarised, light settings) on 4 vCPUs (AMD EPYC), summing to 8.1 min.", "r²SCAN single point, 15 runs (spin-polarised): from 12 s (12 atoms, 144 k-points, light settings) to 79 s (24 atoms, 240 k-points) on 16 vCPUs, summing to 8.4 min.", "r²SCAN relaxation, 7 runs (spin-polarised): from 18 s (12 atoms, 96 k-points, 5 steps) to 3.5 min (12 atoms, 480 k-points, 19 steps) on 16 vCPUs (AMD EPYC), summing to 9.6 min.", "r²SCAN single point with band energies, 3 runs (24 atoms, 240 k-points, spin-polarised): from 74 s (bands at 15 k-points) to 2.8 min (bands at 230 k-points) on 16 vCPUs (AMD EPYC), summing to 5.8 min.", "Together these used 6.9 vCPU-hours."]}}